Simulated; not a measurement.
{"material": "amorphous Zn₅₆In₂₄Si₂₀ oxide", "nominal_atomic_percent": {"In": 10.34, "O": 56.9, "Si": 8.62, "Zn": 24.14}, "how_its_cells_were_made": "The learned potential PET-MAD-S 1.6 cooled 6 melts of about 98 atoms (starting temperature 3500 to 3900 K) at 76 to 85 K/ps, with its pressure corrected to DFT's, to 45% of their starting temperature, and then to 300 K in a few ps. VASP, in r²SCAN+rVV10 without spin, then relaxed each glass's atoms and volume at 0 K. Springs kept the hot anions from pairing. So fast a quench leaves more disorder than a real glass has, and the composition may really crystallise or unmix.", "cells": 6, "density": {"method": "The volume that VASP's r²SCAN+rVV10 gave after the learned potential's quench.", "known_error": "It was 4% from the measured density (root mean square) in 45 oxide glasses and dense films.", "g_per_cm3": 5.19}, "thermal_conductivity": {"method": "Calculated by the harmonic theory of Allen and Feldman, in r²SCAN+rVV10 without spin, by our plane-wave PAW DFT code. That relaxed each cell's atoms again at its volume, to 0.003 eV/Å, and found its force constants by perturbation theory, at 500 eV and Γ. They were interpolated to 4×4×4 wavevectors, with the long-ranged forces of the Born charges. A mode's diffusivity sums its couplings to the others by the heat flux, and we gave that sum's delta function a Gaussian's standard deviation of 1 to 1.1 meV, which is four spacings of the lower half of the modes. The modes have Bose–Einstein statistics, and the structure is frozen at every temperature. Anharmonicity, the long free paths of sound waves, any electrons' heat and a film's interfaces are left out.", "known_error": "It usually reads low, and it failed its check on films. For about 55 bulk oxide glasses at room temperature, it gave a median 0.8 of the measured value, and 0.65 to 1.1 for eight in ten. About a quarter of those were measured as diffusivities, which we multiplied by our own heat capacities. For 19 oxide and nitride films the median was 0.8 too, but that range was 0.5 to 1.6, and it predicted the changes between one laboratory's films no better than assuming none. In–Zn and In–Ga–Zn oxides read 0.45 to 0.75, and no oxide of Hf or Zr could be checked. Other temperatures are nearly unchecked, and the cold values can be much lower still, as Si₃N₄'s was at 100 K.", "numerical_tests": "In tests on three to fourteen oxide cells each, other k-points, a higher cutoff or HSE06 moved the value at 300 K by under 2%. Twice the atoms moved Al₂O₃'s by 2%, and SiO₂'s by −1 ± 8%. VASP's force constants, with our own sum, agreed within 3% in two cells.", "cautions": ["Some of these results are doubtful; see the notes after them."], "at_300_k_w_per_m_k": 0.685, "its_standard_error_over_the_cells": 0.01, "by_cell_at_300_k_w_per_m_k": {"1": 0.698, "2": 0.714, "3": 0.644, "4": 0.727, "5": 0.647, "6": 0.679}, "thermal_diffusivity_at_300_k_mm2_per_s": 0.276, "by_temperature_w_per_m_k": {"100 K": 0.418, "150 K": 0.53, "200 K": 0.602, "250 K": 0.651, "300 K": 0.685, "400 K": 0.727, "500 K": 0.751, "600 K": 0.766}, "notes_on_the_results": {"cautions": ["In cells 4 and 6, some interpolated modes away from Γ are imaginary, and are left out."]}}, "minimum_thermal_conductivity": {"method": "Cahill and Pohl's formula, for comparison, with the speeds of sound from Voigt's averages of VASP's r²SCAN+rVV10 elastic constants. For those a learned potential proposed how the ions follow a strain.", "known_error": "For about 75 oxides and nitrides, the value at 300 K was a median 1.0 times the measured one, and 0.7 to 1.6 for eight in ten. Such cells' Young's moduli average about a fifth under the measured ones, so the speeds are probably a tenth low.", "longitudinal_and_transverse_speeds_km_per_s": [5.1, 2.48], "at_300_k_w_per_m_k": 0.93, "at_high_temperature_w_per_m_k": 1.0}, "thermodynamics": {"method": "Our harmonic sums over the same r²SCAN+rVV10 modes of our DFT code, at constant volume.", "known_error": "They weren't checked against measurements. They leave out anharmonicity, expansion, the glass transition and the configurational entropy.", "heat_capacity_j_per_g_k": {"100 K": 0.22, "150 K": 0.313, "200 K": 0.383, "250 K": 0.437, "300 K": 0.477, "400 K": 0.53, "500 K": 0.562, "600 K": 0.582}, "vibrational_entropy_at_300_k_j_per_k_and_mole_of_atoms": 21.2, "zero_point_energy_mev_per_atom": 69.7}, "vibrations": {"method": "Our sums over the same harmonic r²SCAN+rVV10 modes and Allen–Feldman diffusivities of our DFT code, with the cells pooled. A participation ratio is 1 where all atoms share a mode's energy equally.", "known_error": "They weren't checked against measurements. In four cells of various glasses, VASP's wavenumbers agreed within about 5 cm⁻¹ (root mean square). So small a cell describes the lowest band poorly, and overstates a localised mode's participation ratio.", "columns": ["per cent of the modes", "their mean diffusivity in mm²/s", "per cent of the conductivity at 300 K", "their mean participation ratio at Γ", "per cent of the infrared intensity at Γ, by the Born charges of every cell"], "by_wavenumber_per_cm": {"0 to 100": [11.9, 0.481, 27.4, 0.26, 1.4], "100 to 200": [21.5, 0.363, 36.3, 0.36, 5.9], "200 to 300": [14.4, 0.23, 14.4, 0.37, 9.1], "300 to 400": [11.1, 0.165, 7.1, 0.26, 11.8], "400 to 500": [11.8, 0.175, 6.8, 0.26, 17.5], "500 to 600": [11.9, 0.172, 5.8, 0.22, 13.1], "600 to 700": [5.5, 0.085, 1.1, 0.09, 5.6], "700 to 800": [1.5, 0.022, 0.1, 0.04, 2.4], "800 to 900": [4.1, 0.059, 0.3, 0.07, 11.7], "900 to 1000": [4.8, 0.125, 0.6, 0.1, 16.6], "1000 to 1100": [1.5, 0.092, 0.1, 0.06, 4.4], "1100 to 1200": [0.1, 0.081, 0.0, 0.02, 0.3]}}, "dielectric_response": {"method": "Perturbation theory in r²SCAN+rVV10 by our DFT code, on a shifted 2×2×2 mesh, with the ions' part from the harmonic modes at Γ. One soft mode can dominate that part in a cell, so these are medians over every cell.", "known_error": "These weren't themselves checked against measurements. In 356 oxide cells both constants were a median 2% above those of a method in VASP, whose static constant erred by about 25% against measured oxides. That one was 1.6 to 1.8 times too high for five of nine films with much La or Zr, and only 0.4 to 0.6 of the four highest measured constants, those of Nb₂O₅, SrTa₂O₆, LaLuO₃ and a bismuth borate.", "electronic_dielectric_constant": 3.66, "static_dielectric_constant": 12.7, "mean_born_charges_e": {"In": 3.18, "O": -1.95, "Si": 3.23, "Zn": 2.1}}, "run_times": ["r²SCAN+rVV10 relaxation, perturbation theory with a field and Allen–Feldman sums in our DFT code, 6 runs (95 to 100 atoms): 515 to 726 s each on 16 vCPUs (AMD EPYC)."]}